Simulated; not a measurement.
{"formula": "HgCd2S3", "space_group": "Cc", "property": "surface energy and band edges", "of": {"face": "(1 3 -3)", "terminations": ["HgCd2S3, with HgCd2S3 at 2.07 Å beneath it as cut", "HgCd2S3, with HgCd2S3 at 2.07 Å beneath it as cut"]}, "method": {"name": "r²SCAN+rVV10 on a slab, with HSE06 for the band edges that are marked so", "program": "dft", "known_error": "In our tests on ten faces, ionisation energies were on average 0.4 eV off in HSE06 and 0.8 in r²SCAN, and up to 1.1 and 1.7 too low (MgO), and seven faces' affinities 0.3 and 0.4 eV off on average, and up to 0.9 and 1.2; the surface energy is untested."}, "notes": ["The slab's two sides end in the same planes, but their atoms may lie differently, so its energy and stress are their means, and any pair of numbers has one for each.", "The slab is bare and stoichiometric. A learned potential (PET-OMat) chose its cut and starting positions, from which r²SCAN+rVV10 relaxed it, with its middle held. A reconstruction may have been missed.", "The values leave out spin–orbit coupling.", "The remaining notes are on the crystal's structure and ground state.", "Without spin–orbit coupling, a narrow gap in r²SCAN+rVV10 of a compound of Sb, Te, Hg or Tl can be too wide as well as too narrow."], "structure": {"cell": {"a": 7.182, "b": 12.436, "c": 7.188, "beta": 109.53}, "sites": [["Hg", "4a", 0, 0.0841, 0], ["Cd", "4a", 0.0001, 0.25, 0.5002], ["Cd", "4a", 0.4985, 0.0829, 0.5002], ["S", "4a", 0.3729, 0.4159, 0.123], ["S", "4a", 0.3739, 0.2483, 0.6266], ["S", "4a", 0.3774, 0.0837, 0.1266]], "relaxed_in": "r²SCAN+rVV10", "starting_structure": "a calculated one from the Alexandria database", "slab": {"atoms": 96, "thickness_A": 16.6, "surface_cell": {"a": 12.44, "b": 12.44, "gamma": 70.5}}}, "values": {"mean_surface_energy_J_per_m2": 0.51, "ionisation_energy_eV": [6.14, 6.14], "electron_affinity_eV": [5.24, 5.24], "ionisation_energy_hse06_eV": [6.48, 6.48], "electron_affinity_hse06_eV": [4.96, 4.96], "mean_tensile_surface_stress_averaged_over_directions_N_per_m": 0.2, "outer_atoms_move_out_from_slab_middle_A": [{"S": 0.17, "Cd": -0.49, "Hg": -0.49}, {"S": 0.17, "Cd": -0.49, "Hg": -0.49}]}, "ground_state": {"method": "r²SCAN+rVV10", "program": "dft", "energy_above_hull_meV_per_atom": 18, "magnetic_order": "none"}, "notes_on_the_results": {"notes": ["The cut breaks 5.5 Cd–S (2.53 Å) and 2.7 Hg–S (2.55 to 2.56 Å) bonds per nm², for the two new faces together."]}, "run_times": {"this_property": ["The learned potential PET-OMat, first guess at the structure, which DFT may not use (12 atoms): 8 s on 4 vCPUs (AMD EPYC).", "The learned potential PET-OMat, screening and relaxations of candidate slabs, 4 runs (at most 128 atoms): from 36 s (1 face) to 5.4 min (15 faces) on 16 vCPUs, summing to 8.2 min.", "r²SCAN+rVV10 relaxation in a fixed cell (24 atoms, 16 k-points, cell with vacuum, 5 steps): 1.8 min on 4 vCPUs (Intel Xeon 6975P-C).", "r²SCAN+rVV10 relaxation in a fixed cell, 5 runs (cell with vacuum): from 73 s (60 atoms, 4 k-points, 4 steps) to 4.0 min (96 atoms, 8 k-points, 5 steps) on 16 vCPUs (AMD EPYC), summing to 12 min.", "r²SCAN+rVV10 single point, 5 runs: from 35 s (12 atoms, 96 k-points) to 4.0 min (24 atoms, 16 k-points, cell with vacuum) on 4 vCPUs, summing to 6.8 min.", "r²SCAN+rVV10 single point, 15 runs: from 14 s (12 atoms, 136 k-points) to 3.7 min (36 atoms, 64 k-points, cell with vacuum) on 16 vCPUs (AMD EPYC), summing to 26 min.", "r²SCAN+rVV10 single point with band energies, 3 runs (cell with vacuum): from 79 s (36 atoms, 16 k-points, bands at 20 k-points) to 5.8 min (96 atoms, 9 k-points, bands at 14 k-points) on 16 vCPUs (AMD EPYC), summing to 12 min.", "r²SCAN+rVV10 single point with band energies, 2 runs (12 atoms, bands at 1 k-point): 18 s (4×4×4 k-mesh) and 19 s (63 k-points) on 4 vCPUs (AMD EPYC).", "HSE06 single point (12 atoms, 63 k-points): 34 s on 16 vCPUs (AMD EPYC).", "HSE06 single point, 2 runs (cell with vacuum): 5.7 min (24 atoms, 9 k-points) and 54 min (60 atoms, 3 k-points) on 16 vCPUs (AMD EPYC).", "HSE06 single point (60 atoms, 4 k-points, cell with vacuum): 50 min on 32 vCPUs (AMD EPYC).", "Together these used 58 vCPU-hours.", "These runs were for 5 cuts of its faces together."]}}